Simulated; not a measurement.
{"formula": "Na6CaO4", "space_group": "P6_3mc", "property": "spin–orbit splittings at the band edges", "method": {"name": "r²SCAN with spin–orbit coupling", "program": "dft", "known_error": "In our tests on 11 semiconductors with no atom heavier than tellurium, r²SCAN's split-off energies were typically 5% under the measured ones (in Carrier and Wei, arXiv:cond-mat/0403409), while its gaps are usually too narrow, and its spin splittings have had only one test against measurement (Sakano et al., arXiv:1205.3005)."}, "notes": ["The bands, and so the gap, were made self-consistent with spin–orbit coupling, with no atom moved.", "Coordinates of k are in the reciprocal axes of the conventional cell.", "The remaining notes are on the crystal's structure and ground state.", "The gap in r²SCAN is typically 20 to 30% too narrow, by our tests."], "values": {"r²SCAN_gap_without_the_coupling_eV": 2.79, "r²SCAN_gap_with_the_coupling_eV": 2.79, "valence_top_at": "near k = (0.5, 0, 0.37)", "conduction_bottom_at": "Γ", "valence_spin_splitting_meV": 0, "conduction_spin_splitting_meV": 0, "conduction_spin_splitting_coefficient_α_eV_Å": "under 0.05"}, "structure": {"cell": {"a": 7.869, "c": 5.957}, "sites": [["Na", "6c", 0.1344, 0.8656, 0], ["Na", "6c", 0.4601, 0.5399, 0.3307], ["Ca", "2b", "1/3", "2/3", 0.7296], ["O", "2b", "1/3", "2/3", 0.0911], ["O", "6c", 0.1816, 0.8184, 0.6064]], "relaxed_in": "r²SCAN", "starting_structure": "a guess, made by putting other elements into a known structure and scaling its cell"}, "ground_state": {"method": "r²SCAN", "program": "dft", "energy_above_hull_meV_per_atom": 103, "magnetic_order": "none"}, "notes_on_the_results": {"notes": ["Without the coupling, neither edge is a threefold level that lies clear of the other bands, so no split-off energy is given.", "Spins at the valence edge: the band's two branches lie within 1 meV of each other. The edge lies 0.132 Å⁻¹ from L, where time reversal makes them meet, and 20 meV higher than the band there. That is more than the splitting, so the edge has been moved by something else, and no linear coefficient describes it.", "Spins at the conduction edge: the band's two branches lie within 1 meV of each other. Near Γ they have no splitting that is linear in k, or one with a coefficient under 0.05 eV Å.", "The remaining notes are on the crystal's structure and ground state.", "Another structure of this formula, one built by analogy in space group P4_2/nmc, lies 77 meV per atom below the crystal."]}, "run_times": {"this_property": ["r²SCAN+SOC single point with band energies (22 atoms, 36 k-points, with a search for the band edges over many further k-points): 40 s on 16 vCPUs (Intel Xeon)."]}}